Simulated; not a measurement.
{"formula": "Pt4Ag2Au5", "space_group": "P-1", "property": "plasma frequency and Fermi velocity", "method": {"name": "r²SCAN", "program": "The DFT code and BoltzTraP2 26.3.1", "known_error": "In our tests on 28 metals, its plasma frequencies missed the measured ones by 13% in the median and were mostly too high, most of all in the magnets Fe and FeSn, at 1.7 and 2.6 times the measured."}, "notes": ["BoltzTraP2 interpolated the bands from 12530 irreducible k-points. The sums over the Fermi surface are at 300 K, without spin–orbit coupling. The plasma frequency is Drude's, unscreened. All electrons are taken to have one mean free path λ, which isn't calculated. Correlations that make electrons heavier are left out."], "structure": {"cell": {"a": 4.893, "b": 5.037, "c": 7.551, "alpha": 90.36, "beta": 96.03, "gamma": 99.67}, "sites": [["Pt", "2i", 0.1847, 0.3645, 0.7394], ["Pt", "2i", 0.2701, 0.5415, 0.0857], ["Ag", "2i", 0.4563, 0.9068, 0.8169], ["Au", "1a", 0, 0, 0], ["Au", "2i", 0.0878, 0.1848, 0.3693], ["Au", "2i", 0.3618, 0.7215, 0.4451]], "relaxed_in": "r²SCAN", "starting_structure": "a calculated one from the Alexandria database"}, "values": {"plasma_frequency_eV": 5.16, "rms_fermi_velocity_1e5_m_per_s": 6.82, "resistivity_times_mean_free_path_1e-16_ohm_m2": 13.8, "lowest_plasma_frequency_eV": 4.54, "highest_plasma_frequency_eV": 5.59, "resistivity_times_mean_free_path_along_best_axis_1e-16_ohm_m2": 11.7, "resistivity_times_mean_free_path_along_worst_axis_1e-16_ohm_m2": 16.4}, "ground_state": {"method": "r²SCAN", "program": "dft", "energy_above_hull_meV_per_atom": 21, "magnetic_order": "none"}, "notes_on_the_results": {"notes": ["The plasma frequency is 5.59 eV at 14° from [011], 5.29 at 25° from the normal to the ac plane and 4.54 along a, with a root mean square of 5.16. On their own k-mesh, these sums have 0.36 states per eV and atom at the Fermi level.", "The resistivity times λ is 11.7 × 10⁻¹⁶ Ω m² at 19° from the normal to the ab plane, 14.1 at 20° from b and 16.4 at 3° from a, with a harmonic mean of 13.8."]}, "run_times": {"this_property": ["r²SCAN single point with band energies, 27 runs (11 atoms, 240 k-points): from 12 s (bands at 212 k-points) to 94 s (bands at 895 k-points) on 16 vCPUs, summing to 21 min.", "BoltzTraP2, band interpolation and Boltzmann transport, 3 runs (11 atoms): from 8 s (7 bands, 212 irreducible k-points) to 20 s (8 bands, 1,602 irreducible k-points) on 4 vCPUs (AMD EPYC), summing to 38 s.", "BoltzTraP2, band interpolation and Boltzmann transport, 2 runs (11 atoms, 8 bands): 51 s (4,422 irreducible k-points) and 6.9 min (12,530 irreducible k-points) on 32 vCPUs (Intel Xeon).", "Together these used 9.7 vCPU-hours."]}}